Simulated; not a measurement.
{"formula": "Na2ZnRhF7", "space_group": "Imma", "property": "relaxed structure and formation energy", "method": {"name": "r²SCAN", "program": "dft", "known_error": "On oxides and halides in our tests, it missed measured formation enthalpies by 0.07 eV per atom and volumes by 1% on average. Its competing phases and elements may have used any of our builds. Put on one zero, their energies agreed within 0.13 meV per atom in nine of ten, but about one magnetic run in fifty ended in another state."}, "notes": ["A learned potential took the relaxation's first steps, and DFT finished it. No distortion of lower symmetry was looked for, except any that an order of spins or orbitals brings, so the crystal may be unstable against one.", "The hull is built from a list of measured and predicted phases of these elements, in the same method. Most of those were relaxed by a learned potential and then loosely by DFT, which in a few left the potential's cell as it was.", "In our tests the cohesive energies of 22 transition metals missed by 0.4 eV per atom on average, and a compound carries its elements' errors in proportion.", "A label such as Na1 counts that element's sites, in the structure's order.", "The formation energy is relative to bcc Na, hcp Zn, fcc Rh and F₂ molecules.", "Our list of phases has no other structure of this formula, so none was compared.", "In our tests on compounds of Rh, Ir, Pd, Pt or Au with oxygen or a halogen, the gap in r²SCAN was typically 30 to 50% narrower than HSE06's, which may itself be too wide."], "structure": {"cell": {"a": 7.254, "b": 10.374, "c": 7.426}, "sites": [["Na", "4a", 0, 0, 0], ["Na", "4c", 0.25, 0.25, 0.25], ["Zn", "4d", 0.25, 0.25, 0.75], ["Rh", "4b", 0, 0, 0.5], ["F", "4e", 0, 0.25, 0.8449], ["F", "8h", 0, 0.095, 0.2662], ["F", "16j", 0.2084, 0.1168, 0.5549]], "relaxed_in": "r²SCAN", "before_relaxation": {"source": "a calculated one from the Open Quantum Materials Database", "space_group": "Imma", "cell": {"a": 7.17, "b": 10.234, "c": 7.2}, "sites": [["Na", "4a", 0, 0, 0], ["Na", "4c", 0.25, 0.25, 0.25], ["Zn", "4d", 0.25, 0.25, 0.75], ["Rh", "4b", 0, 0, 0.5], ["F", "4e", 0, 0.25, 0.8577], ["F", "8h", 0, 0.1002, 0.2614], ["F", "16j", 0.215, 0.117, 0.5483]]}}, "values": {"formation_energy_eV_per_atom": -2.492, "energy_above_hull_meV_per_atom": 0, "cohesive_energy_eV_per_atom": 3.88, "band_gap_eV": 2.5, "gap_is_direct": false, "least_direct_gap_eV": 2.56, "density_g_per_cm3": 4.13, "volume_Å3_per_atom": 12.7, "magnetic_order": "none", "dimensions_of_bonding": 3, "is_polar": false, "nearest_neighbours_Å": {"Zn–F": 1.95, "Rh–F": 1.98, "Na–F": 2.21}, "neighbours": {"Na1": "8 F (2 at 2.21, 4 at 2.47 and 2 at 2.84 Å) [NaF₈ hexagonal bipyramid]", "Na2": "8 F (4 at 2.43 and 4 at 2.67 Å) [distorted NaF₈ cube]", "Zn": "6 F (2 at 1.95 and 4 at 2.02 Å) [ZnF₆ octahedron, angles 83 to 97°]", "Rh": "6 F (4 at 1.98 and 2 at 2.00 Å) [RhF₆ octahedron, angles 80 to 100°]", "F1": "2 Zn at 1.95 Å (138° apart) and 2 Na at 2.84 Å", "F2": "1 Rh at 2.00 Å and 3 Na (1 at 2.21 and 2 at 2.43 Å)", "F3": "1 Rh at 1.98 Å, 1 Zn at 2.02 Å (Rh–F–Zn 133°) and 2 Na at 2.47 and 2.67 Å"}, "shortest_distances_of_other_pairs_Å": {"Na–Na": 3.63, "Na–Rh": 3.63, "Zn–Zn": 3.63, "Na–Zn": 3.67, "Zn–Rh": 3.67}, "lowest_mixture_of_other_formulas": [{"formula": "Na3RhF6", "space_group": "P2_1/c", "share_of_atoms": 0.455, "formation_energy_eV_per_atom": -2.582, "structure_is_by_analogy": true}, {"formula": "NaZnRhF6", "space_group": "P-31c", "share_of_atoms": 0.409, "formation_energy_eV_per_atom": -2.359, "structure_is_from": "Alexandria"}, {"formula": "ZnF2", "space_group": "P4_2/mnm", "share_of_atoms": 0.136, "formation_energy_eV_per_atom": -2.591, "structure_is_from": "the Materials Project"}], "energy_above_that_mixture_meV_per_atom": 0}, "notes_on_the_results": {"notes": ["Through its 8 F, Na1 shares edges with 4 Na, 4 Zn and 2 Rh, and corners with 2 Na and 2 Rh. Through its 8 F, Na2 shares edges with 6 Na, 2 Zn and 4 Rh. Through its 6 F, Zn shares edges with 6 Na, and corners with 2 Zn (Zn–F–Zn 138°) and 4 Rh. Through its 6 F, Rh shares edges with 6 Na, and corners with 2 Na and 4 Zn.", "The relaxed crystal is itself among the listed phases, one from OQMD.", "No moments survive from a start with parallel spins.", "The band gap is indirect, from Γ to the zone-boundary point k = (0.5, 0, 0.5). The least direct gap lies at the zone-boundary point k = (0.5, 0, 0.5). Here k is in the reciprocal axes of the conventional cell."]}, "run_times": {"relaxation_and_ground_state": ["The learned potential PET-MAD, first guess at the structure, which DFT may not use (22 atoms): 10 s on 4 vCPUs (AMD EPYC).", "r²SCAN single point, 2 runs (22 atoms): 19 s (45 k-points, spin-polarised) and 22 s (5×5×5 k-mesh) on 4 vCPUs (Intel Xeon).", "r²SCAN relaxation (22 atoms, 45 k-points, 5 steps): 8 s on 16 vCPUs (Intel Xeon).", "r²SCAN single point with band energies (22 atoms, 45 k-points, bands at 55 k-points): 7 s on 16 vCPUs (AMD EPYC).", "r²SCAN single point with band energies (22 atoms, 45 k-points, bands at 9 k-points): 16 s on 4 vCPUs (Intel Xeon).", "Together these used 8.5 vCPU-minutes."]}}